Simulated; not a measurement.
{"film": "W", "face": "W(110)", "precursor": "W(C6H6)2", "co_reactants": ["CH3CH2I", "H2"], "abbreviations": {"C6H6": "benzene, C6H6"}, "about": "A calculated cycle of thermal atomic layer deposition (ALD), in growth on one face of the film itself, so it says nothing of nucleation on another material. Its values are calculated, and use a measurement only where they say so. The precursor and the process may never have been tried, and volatility wasn't calculated. * marks an adsorbed species, (g) a gas and (s) a solid. Formulas show which atoms are joined, and no multiple bonds.", "caveat": "In rev-vdW-DF2's tests of this slab with Cl, CO and an adatom, a finer k-mesh than the energies' moved an energy of adsorption by up to 0.04 eV (2.1%), a wider cell (where the site was the same) by 0.010 eV (0.5%), and more held layers by 0.02 eV (0.8%), where the percentages are of those energies' mean size.", "series": ["Thermal ALD on W(110) with CH3CH2I and then H2, in which the metal's precursor changes", "Thermal ALD on W(110) from W(C6H6)2, in which the co-reactant changes", "Thermal ALD from W(C6H6)2 and CH3CH2I and then H2, in which the film or its face changes"], "conditions": "W(C6H6)2 at 10 Pa for 2 s, then CH3CH2I at 100 Pa for 10 s, then H2 at 100 Pa for 10 s, each followed by 5 s in vacuum.", "method": {"slab": "The slab was cut from the crystal at rev-vdW-DF2's lattice (a = 3.172 Å), and is 6.7 Å thick, with its lowest 50% of atoms held.", "dft": "Plane-wave PAW DFT in our DFT code. Each adsorbed fragment and each step was calculated alone on a slab about 11 to 14 Å wide. Learned potentials proposed poses and paths, and rev-vdW-DF2 gave the structures and the adsorbates' harmonic vibrations. r²SCAN+rVV10, optB88-vdW and RPBE are single points on those. optB88-vdW is close kin to rev-vdW-DF2, so their agreement shows little. RPBE has no dispersion, and can leave a molecule unbound on those structures, which acts as a false barrier to its landing, so its kinetics means little for bulky precursors.", "network": "The steps were listed by rule: the loss of each ligand, the scissions of small fragments, chosen transfers of H and of ligands, and the ways to volatile products. A step outside that list may be faster. A metal complex or silane that any of our cycles doses is taken only in the pose in which it lands, even where a step makes it on the face. Some have a form that is lower by 0.2 to about 2 eV, so such a step can be far too slow. A larger ligand breaks down only by the one or two routes that a rough search with the learned potential PET-MAD found easiest, and takes H in one order. That choice matters: for one Ru precursor, adding other cycles' carbon fragments cut the growth 7 to 600 times, and the precursor's own deposition thousands of times.", "rates": "Harmonic transition-state theory, on the adsorbates' own modes less a saddle's lowest, with those under 50 cm⁻¹ raised to that, and ideal gases with their full entropy. There's no tunnelling, and equivalent paths count once. Diffusion and a molecule's landing in its adsorbed state are assumed to have no barrier. An atom joins or leaves a solid, with no barrier, as a bare adatom. On a flat face a lone one usually lies well above the solid, so the last ligand may leave more easily at a real step or island. A metal atom can also do so with one of the face's O, as at a kink, and in a further run with one halogen. Either can give etching, which may or may not be real. Where DFT's layers of a compound film's own elements, or of Al or Zn, gather into islands, atoms also pass straight between those and the solids, which can speed etching as well as growth, though a step's values are a lone adatom's. Other atoms first have to leave theirs.", "simulation": "Our own mean-field rate equations, with 15 sites a nm² and nothing fitted to measurements, ran from the clean face for up to 100 cycles. Residues can go on building up for thousands, so even a growth that isn't marked as still changing may later fall, or stop. By-products never return, one with a metal, Si or B but no C or H leaves no faster than its vapour pressure in that functional allows (where it isn't also a reactant, and the calculated solids and 100 Pa of O2 can make it up; RPBE's is often many powers of ten above the others', and can give false etching), and the face keeps its structure. In a cycle, residues stay on top and block the face, and a solid that their chemical potentials favour is only noted. The precursor was also run by itself, on the steps that all its cycles on this face share, and once more with its metal's carbides, nitrides, oxides and phosphides free to grow and one atomic layer of the film within reach. Any carbon of its own can also become graphite, with no barrier, in a third such run, and in no other. In those three its own O, and its N except on a nitride, are crowded as its other fragments are. No other solid has a surface of its own, so the model can miss the growth of an oxide that ends a real window. The cycles ended sooner only where they repeated exactly, or were very slow to integrate. Any others are marked as still changing if their deposit varied by over 5% plus 0.005 atoms a nm² in the last 30, unless they swing. A swing's mean can depend on the time steps. Bare foreign adatoms that are under 1e-20 a site name no solid, unless the face also holds islands of them, or bare carbon chains. A gas whose solids weren't calculated is assumed to have another halide's vapour pressure: WI3 takes WCl3's and WI4 takes WCl4's. In rev-vdW-DF2 at 300 °C, 37 pairs of one metal's like chlorides, bromides and iodides, of which at least one was under 100 Pa, differed by a mean 0.8 powers of ten (6% of the free energy of vaporisation), and Mo's and Rh's fluorides by up to 4.", "crowding": "A fragment's binding weakens as in DFT's layers of it, or of one with the same two or more atoms other than H, and steeply beyond the densest, which a small cell can make too sharp for a large ligand. Any other, and NH3, is raised by the layer's spreading pressure times its van der Waals footprint, and if it's volatile by at most its binding. Any attraction in DFT's layers is left out, unless single atoms gather into islands. A gas with a calculated vapour pressure counts as volatile above 1e-4 Pa, a sharp switch that can itself start or stop the growth. Only this cycle's own layers lend their curves, so another cycle on this face may crowd the same fragment differently. A molecule that may lie on top of the layer takes almost no room, so one that evaporates slowly can pile up past a layer. A metal complex's saddle is raised as its reactants are, and any other by the mean of its two sides. There are no hydrogen bonds between unlike species, so NH3 and H2O are hindered too much. In 5678 of our rev-vdW-DF2 calculations of a fragment or a saddle in a layer of another, made after this rule was chosen, the mean rise was 0.52 eV, and 0.80 eV by this rule, whose mean error was 0.50 eV (77% of the rises' mean size). 40% of those layers were of O, CO, Cl or F, and 75% on pure metals. A full layer can jam, since a step's products need their whole size in it, which can give a false lack of growth. Growth can be very sensitive to those sizes: making one residue 7% smaller cut one cycle's a hundredfold, and giving fragments that differ only in H their own sizes, in place of one, moved some onsets by over 200 K, in several functionals alike. The model also assumes that H crowds only H, that bare metal atoms crowd only each other, that a co-reactant's own O, N, halogen, Si, B, Al or Zn species crowd only each other (but for O beside a halide or oxide precursor), and that all the rest crowd each other. In DFT's layers those groups do crowd each other. The assumption stands in for a real layer's defects and for reactions on top of it, so the groups' amounts can add up to more than a real face holds. One further run has a single group. Where a layer was calculated in two cells, and its lone fragment binds more strongly in the wider one than in the narrower, that gain is left out, as is any smaller repulsion."}, "checks_against_measurements": ["This model missed our pass mark against published processes (70% of each outcome right, and temperatures within 50 K, better than guessing their median and 75% in order). So did an earlier version, whose cases guided its changes. It ran at its own doses, on flat faces, and is fitted to no case, but wasn't built blind to any. Growth counted, self-limited or not, at any temperature that the paper tried, unless one foreign solid stayed favoured. The figures are rev-vdW-DF2's. Its new cases are too few for a pass. Of 6 processes that grew the metal, it grew it in 3, but all of those are just old cases with one more dose. In 6 that grew an oxide or a nitride, it grew no metal, but nothing else either. For 7 precursors, its temperatures of decomposition were a mean 219 K from the published ones (42% of the absolute temperature; +162 K with its sign), or 120 K (23%; +40 K) if their carbon can become graphite, against 85 K for guessing their median. Many of the published ones are only upper bounds, and one is disputed. On the old cases, which are no test of the changes, it grew the metal in 19 of the 24 that did (RPBE in 4, and rev-vdW-DF2 in 2 if every adsorbate crowds every other), and wrongly in 3 of the 11 that didn't. It was off by 78 K (16%; +58 K) in 18 lowest reported temperatures of growth, against 47 K for guessing, and by 267 K (50%; +255 K) in 8 of decomposition, or 126 K (24%; +37 K) with graphite, against 86 K. Temperatures outside 50 to 650 °C count as those ends, and without graphite 9 of the 15 precursors didn't decompose below 650 °C. Most of the processes that grew the metal burn the ligands of Ru, Rh or Ir, and none confirms the model's growth from a chloride, or of a silicide or an aluminide.", "The model also missed our pass mark on published processes for Co, Cu, Ni, Pt, W and four nitrides, with no silicide or aluminide among them. They were listed beforehand, but the model was then changed after runs on closely related cycles, and a few weren't calculated. In rev-vdW-DF2 it grew the metal in 13 of 15 that did (7 if every adsorbate crowds every other, and 4 in RPBE), though two of those were only a Cu precursor's own decomposition. The count stayed at 13 until more of nitrogen's steps were added, which made it 14, but that came after these results had been seen, so the gain is no test. It grew the metal in just 2 of 12 more that had been set aside as poorer tests. It grew a conducting nitride in 2 of 10 that did, and only from 450 °C. Of 28 that gave an oxide, another nitride or nothing, it wrongly grew the conductor in 11 (4 with that crowding), and nothing in 14. With O₂ or O₃ as the only co-reactant, all 12 processes of Co, Cu, Ni and W really gave oxides, but it gave the metal in 7. It was off by a mean 122 K (23% of the absolute temperature; +89 K with its sign) in 11 lowest reported temperatures of growth, most of all on the nitrides, against 79 K for guessing their median. In 11 temperatures of decomposition, many only bounds and none on Cu or Ni, it was off by 264 K (51%; +264 K), or 135 K (26%; +84 K) with graphite, against 66 K. Those figures count as 650 °C the 2 that didn't grow below that, and the 7 that didn't decompose (1 with graphite).", "Against the tabulated enthalpies of 26 whole reactions of 12 precursors (halides, carbonyls and RuO₄), for each molecule of precursor, the mean absolute error was 1.57 eV (47% of the mean size) in rev-vdW-DF2, 1.59 (47%) in r²SCAN+rVV10, 1.94 (57%) in optB88-vdW and 1.76 (52%) in RPBE. Every one was too far uphill in every method, so the methods' spread doesn't show this error. VASP repeated three of them in all but RPBE, and was a further 0.05 to 0.36 eV uphill (2% to 13% of the error). In rev-vdW-DF2, 93 differences between them of over 0.3 eV (5.1 on average) were 15% off, and 95% had the right sign. So rev-vdW-DF2 missed our pass mark (0.5 eV and 15%). For 3 that burn two precursors' ligands, the mean absolute error was 5.53 eV (8.9% of the mean size) in rev-vdW-DF2, 4.46 (7.1%) in r²SCAN+rVV10, 5.67 (9.1%) in optB88-vdW and 4.88 (7.8%) in RPBE. So rev-vdW-DF2 missed our pass mark (the same).", "Against 15 barriers of small molecules on Ru, Rh, Ir and NiAl, derived from measurements (three are those of functionals that match molecular beams, one of them RPBE), the mean absolute error was 0.41 eV (46% of the mean size) in rev-vdW-DF2, 0.50 (55%) in r²SCAN+rVV10, 0.35 (39%) in optB88-vdW and 0.16 (18%) in RPBE. On average rev-vdW-DF2 put the 7 from the gas 0.56 eV (77%) too low, the 5 splittings on the surface 0.29 eV (31%) too low and the 3 recombinations 0.28 eV (22%) too high. In rev-vdW-DF2, 29 differences between them of over 0.2 eV (0.87 on average) were 58% off, and 86% had the right sign. So rev-vdW-DF2 missed our pass mark (0.2 eV and 25%, with differences under 50% off and 85% right in sign). RPBE met it. Trends between faces are barely tested. No measured case had a halogen, a precursor or a large ligand, or was on Mo or a silicide.", "Against 9 binding energies of H, O and small molecules on Ru, Rh and Ir, derived from measurements, the mean absolute error was 0.33 eV (29% of the mean size) in rev-vdW-DF2, 0.49 (43%) in r²SCAN+rVV10, 0.33 (29%) in optB88-vdW and 0.29 (25%) in RPBE. In rev-vdW-DF2, all of them were too strong. RPBE's error is mostly that of NH₃ and two alkanes, which it binds too weakly or not at all. In rev-vdW-DF2, 7 differences between them of over 0.2 eV (0.61 on average) were 25% off, and 100% had the right sign. So rev-vdW-DF2 missed our pass mark (0.2 eV and 25%, with differences under 50% off and 85% right in sign). Trends between faces are barely tested. No measured case had a halogen, a precursor or a large ligand, or was on Mo or a compound."], "this_network": {"fragments": 57, "steps": {"with a saddle": 61, "with no saddle on their lowest proposed path": 1, "with an estimated top": 5, "dropped, since a fragment of theirs falls apart by itself": 2}, "layers": 8}, "how_steps_are_given": "Each functional's list is the reaction energy and the barrier (electronic, in eV), and log10 of the rate constant per second at 200, 300 and 400 °C. All are for the bare face, and count from reactants that lie apart, so crowding changes them. A rate is the constant times each reactant's coverage, and a landing's is for one site at its dose's pressure. The bonds and the prefactor are rev-vdW-DF2's, and the prefactor goes with the electronic barrier at 300 °C. The lists of fastest steps rank only scissions, chosen transfers and desorption, and not additions or most other reverse steps, which may be faster.", "cycle": {"simulation": "rev-vdW-DF2's at 400 °C", "outcome": "no growth of W, with solid WC favoured", "route": "A closed route for one unit of film, which doesn't run at any useful rate. It's pieced together from the commonest steps in any of that simulation's cycles, with a preference for taking up a co-reactant and for ordinary by-products. On balance this route takes up no CH3CH2I.", "net": {"reaction": "W(C6H6)2(g) + 3 H2(g) → W(s) + C6H6(g) + 3 C2H4(g)", "electronic energy, and free energy at 200, 300 and 400 °C with each gas at 1 bar, in eV": {"rev-vdW-DF2": [-1.79, -2.0, -2.13, -2.25], "r²SCAN+rVV10": [-2.0, -2.21, -2.34, -2.46], "optB88-vdW": [-1.94, -2.15, -2.28, -2.4], "RPBE": [-2.6, -2.81, -2.94, -3.06]}, "agreement": "The functionals agree on the sign at 300 °C, where they differ by up to 0.81 eV, or 33% of its mean size.", "by_other_methods": {"about": "Enthalpy at 298 K, partly from measurement. The gases and the solid's free atoms are in each method, in Gaussians, with rev-vdW-DF2's vibrations. The atoms condense by their elements' measured enthalpies of sublimation (CRC Handbook, 2000), and a compound forms from its elements in rev-vdW-DF2. It has no spin–orbit coupling, whose lowering of a heavy atom would put deposition further downhill. No rate or simulation uses it. Against the tabulated enthalpies of 12 reductions of gaseous halides and oxides by H₂, the mean absolute error was 0.46 eV (20% of the mean size) in ωB97M-V, 0.55 (23%) in ωB97M(2) and 0.35 (15%) in CCSD(T). So ωB97M-V missed our pass mark (0.5 eV and 15%). On the 26 reactions by which the slabs' methods were checked, the mean absolute error was 0.72 eV (21% of the mean size) in ωB97M-V, 0.85 (25%) in ωB97M(2) and 0.32 (9.4%) in CCSD(T). On the 3 that burn ligands, the mean absolute error was 1.68 eV (2.7% of the mean size) in ωB97M-V, 1.68 (2.7%) in ωB97M(2) and 0.32 (2.1%) in CCSD(T) (on the 1 that gave a value). No scored case had Rh or Ir.", "enthalpy_at_25_°C_eV": {"CCSD(T)": -1.53, "ωB97M-V": -2.15, "ωB97M(2)": -0.9}}}, "doses": [{"dose": "W(C6H6)2", "sum": "W(C6H6)2(g) → W(s) + C6H6(g) + 3 H2(g) + 3 C2*", "steps": [{"step": "W(C6H6)2(g) → W(C6H6)2*", "rev-vdW-DF2": [-1.89, 0.0, 3.6, 3.6, 3.6], "r²SCAN+rVV10": [-2.2, 0.0, 3.6, 3.6, 3.6], "optB88-vdW": [-1.69, 0.0, 3.6, 3.6, 3.6], "RPBE": [-0.03, 0.0, 1.2, 1.1, 1.2]}, {"step": "W(C6H6)2* → W(cyclo[CCHCHCHCHCH])(C6H6)* + H*", "rev-vdW-DF2": [-4.67, 0.62, 7.3, 8.2, 8.9], "r²SCAN+rVV10": [-5.17, 0.58, 7.7, 8.6, 9.2], "optB88-vdW": [-4.54, 0.68, 6.7, 7.7, 8.4], "RPBE": [-3.76, 0.66, 7.0, 7.9, 8.6], "bonds_at_the_saddle": "C–H 1.58 Å", "log10_prefactor": 13.7}, {"step": "W(cyclo[CCHCHCHCHCH])(C6H6)* → W(C6H6)* + cyclo[CCHCHCHCHCH]*", "rev-vdW-DF2": [0.29, 0.99, 2.4, 4.4, 5.8], "r²SCAN+rVV10": [0.24, 1.16, 0.7, 3.0, 4.6], "optB88-vdW": [0.33, 0.84, 4.1, 5.8, 7.0], "RPBE": [0.33, 0.49, 7.8, 8.9, 9.6], "bonds_at_the_saddle": "W–C 3.14 Å", "log10_prefactor": 13.2}, {"step": "W(C6H6)* → W* + C6H6*", "rev-vdW-DF2": [-0.04, 0.43, 8.0, 8.9, 9.5], "r²SCAN+rVV10": [-0.08, 0.52, 6.9, 8.0, 8.8], "optB88-vdW": [-0.1, 0.33, 9.0, 9.7, 10.2], "RPBE": [-0.19, 0.36, 8.7, 9.5, 10.0], "bonds_at_the_saddle": "W–C 3.37 Å", "log10_prefactor": 12.6}, {"step": "C6H6* → C6H6(g)", "rev-vdW-DF2": [2.53, 2.53, -10.4, -5.7, -2.4], "r²SCAN+rVV10": [2.95, 2.95, -14.9, -9.3, -5.5], "optB88-vdW": [2.29, 2.29, -7.8, -3.5, -0.6], "RPBE": [0.97, 0.97, 6.2, 8.0, 9.3], "log10_prefactor": 16.6}, {"step": "cyclo[CCHCHCHCHCH]* → CHCHCHCHCCH*", "rev-vdW-DF2": [-1.36, 0.68, 6.4, 7.5, 8.3], "r²SCAN+rVV10": [-1.63, 0.62, 7.0, 8.0, 8.8], "optB88-vdW": [-1.19, 0.76, 5.5, 6.8, 7.7], "RPBE": [-1.3, 0.73, 5.8, 7.0, 7.9], "bonds_at_the_saddle": "C–C 1.99 Å", "log10_prefactor": 13.5}, {"step": "CHCHCHCHCCH* → CHCCHCHCCH* + H*", "rev-vdW-DF2": [-1.1, 0.47, 8.9, 9.7, 10.2], "r²SCAN+rVV10": [-1.24, 0.48, 8.9, 9.7, 10.2], "optB88-vdW": [-1.13, 0.5, 8.7, 9.5, 10.0], "RPBE": [-1.23, 0.54, 8.2, 9.1, 9.8], "bonds_at_the_saddle": "C–H 1.46 Å", "log10_prefactor": 13.9}, {"step": "CHCCHCHCCH* → CHCCHCHC* + CH*", "rev-vdW-DF2": [-0.09, 1.0, 3.0, 4.8, 6.1], "r²SCAN+rVV10": [-0.24, 0.99, 3.1, 4.9, 6.2], "optB88-vdW": [-0.05, 1.05, 2.4, 4.3, 5.7], "RPBE": [-0.01, 1.13, 1.5, 3.6, 5.0], "bonds_at_the_saddle": "C–C 2.05 Å", "log10_prefactor": 13.6}, {"step": "CHCCHCHC* → CCHCHC* + CH*", "rev-vdW-DF2": [-0.34, 0.93, 4.2, 5.8, 7.0], "r²SCAN+rVV10": [-0.53, 0.94, 4.1, 5.8, 6.9], "optB88-vdW": [-0.33, 0.95, 4.0, 5.7, 6.9], "RPBE": [-0.42, 0.95, 4.0, 5.7, 6.9], "bonds_at_the_saddle": "C–C 2.03 Å", "log10_prefactor": 14.0}, {"step": "CCHCHC* → CCHCC* + H*", "rev-vdW-DF2": [-0.03, 0.98, 3.6, 5.2, 6.4], "r²SCAN+rVV10": [-0.11, 1.03, 3.1, 4.8, 6.0], "optB88-vdW": [0.05, 1.07, 2.7, 4.5, 5.7], "RPBE": [0.05, 1.08, 2.6, 4.4, 5.6], "bonds_at_the_saddle": "C–H 1.41 Å", "log10_prefactor": 13.9}, {"step": "CCHCC* → CHC* + C2*", "rev-vdW-DF2": [-1.31, 0.26, 10.4, 10.8, 11.1], "r²SCAN+rVV10": [-1.62, 0.16, 11.5, 11.7, 11.9], "optB88-vdW": [-1.29, 0.31, 9.8, 10.4, 10.7], "RPBE": [-1.33, 0.33, 9.7, 10.2, 10.6], "bonds_at_the_saddle": "C–C 1.80 Å", "log10_prefactor": 13.1}, {"step": "CHC* → C2* + H*", "rev-vdW-DF2": [-0.15, 1.0, 3.8, 5.5, 6.7], "r²SCAN+rVV10": [-0.28, 1.04, 3.5, 5.2, 6.4], "optB88-vdW": [-0.13, 1.04, 3.5, 5.2, 6.4], "RPBE": [-0.12, 1.08, 3.0, 4.9, 6.1], "bonds_at_the_saddle": "C–H 1.61 Å", "log10_prefactor": 14.3}, {"step": "CH* → C* + H*", "times": "2", "rev-vdW-DF2": [0.11, 1.28, 0.6, 2.8, 4.4], "r²SCAN+rVV10": [0.01, 1.27, 0.7, 2.9, 4.4], "optB88-vdW": [0.17, 1.33, 0.1, 2.3, 4.0], "RPBE": [0.25, 1.32, 0.2, 2.5, 4.1], "bonds_at_the_saddle": "C–H 1.58 Å", "log10_prefactor": 14.1}, {"step": "2 C* → C2*", "rev-vdW-DF2": [-0.17, 1.71, -4.8, -1.7, 0.5], "r²SCAN+rVV10": [-0.07, 1.87, -6.5, -3.1, -0.7], "optB88-vdW": [-0.24, 1.65, -4.1, -1.1, 1.0], "RPBE": [-0.37, 1.5, -2.5, 0.2, 2.2], "bonds_at_the_saddle": "C–C 2.04 Å", "log10_prefactor": 13.4}, {"step": "2 H* → H2*", "times": "3", "rev-vdW-DF2": [1.03, 1.07, 2.5, 4.6, 6.0], "r²SCAN+rVV10": [1.21, 1.23, 0.6, 3.0, 4.8], "optB88-vdW": [1.0, 1.05, 2.8, 4.7, 6.1], "RPBE": [1.01, 1.06, 2.7, 4.7, 6.1], "bonds_at_the_saddle": "H–H 1.05 Å", "log10_prefactor": 14.0}, {"step": "H2* → H2(g)", "times": "3", "rev-vdW-DF2": [0.43, 0.43, 10.3, 11.0, 11.5], "r²SCAN+rVV10": [0.58, 0.58, 8.8, 9.7, 10.4], "optB88-vdW": [0.37, 0.37, 11.0, 11.5, 11.9], "RPBE": [0.25, 0.25, 12.2, 12.6, 12.8], "log10_prefactor": 14.8}, {"step": "W* → W(s)", "reaction_energy_eV": {"rev-vdW-DF2": -1.3, "r²SCAN+rVV10": -1.36, "optB88-vdW": -1.22, "RPBE": -1.2}}]}, {"dose": "H2", "sum": "6 H2(g) + 3 C2* → 3 C2H4(g)", "steps": [{"step": "H2(g) → H2*", "times": "6", "rev-vdW-DF2": [-0.43, 0.0, 5.8, 5.7, 5.7], "r²SCAN+rVV10": [-0.58, 0.0, 5.8, 5.7, 5.7], "optB88-vdW": [-0.37, 0.0, 5.8, 5.7, 5.7], "RPBE": [-0.25, 0.0, 5.8, 5.7, 5.7]}, {"step": "H2* → 2 H*", "times": "6", "rev-vdW-DF2": [-1.03, 0.04, 13.0, 13.1, 13.0], "r²SCAN+rVV10": [-1.21, 0.02, 13.0, 13.1, 13.1], "optB88-vdW": [-1.0, 0.06, 12.9, 12.9, 12.9], "RPBE": [-1.01, 0.05, 13.0, 13.0, 13.0], "bonds_at_the_saddle": "H–H 1.05 Å", "log10_prefactor": 13.4}, {"step": "C2* + H* → CHC*", "times": "3", "rev-vdW-DF2": [0.15, 1.16, 1.2, 3.4, 4.9], "r²SCAN+rVV10": [0.28, 1.31, -0.4, 2.0, 3.7], "optB88-vdW": [0.13, 1.17, 1.1, 3.3, 4.8], "RPBE": [0.12, 1.2, 0.8, 3.0, 4.6], "bonds_at_the_saddle": "C–H 1.61 Å", "log10_prefactor": 13.6}, {"step": "CHC* + H* → C2H2*", "times": "3", "rev-vdW-DF2": [0.01, 1.15, 1.4, 3.6, 5.1], "r²SCAN+rVV10": [0.11, 1.32, -0.4, 2.1, 3.8], "optB88-vdW": [-0.02, 1.16, 1.4, 3.5, 5.0], "RPBE": [-0.02, 1.19, 1.0, 3.2, 4.8], "bonds_at_the_saddle": "C–H 1.66 Å", "log10_prefactor": 13.7}, {"step": "C2H2* + H* → CH2CH*", "times": "3", "rev-vdW-DF2": [1.31, 1.4, -2.4, 0.3, 2.2], "r²SCAN+rVV10": [1.52, 1.56, -4.1, -1.1, 1.0], "optB88-vdW": [1.26, 1.39, -2.2, 0.4, 2.3], "RPBE": [1.32, 1.41, -2.5, 0.2, 2.1], "bonds_at_the_saddle": "C–H 1.23 Å", "log10_prefactor": 12.6}, {"step": "CH2CH* + H* → C2H4*", "times": "3", "rev-vdW-DF2": [0.65, 0.96, 3.0, 4.8, 6.0], "r²SCAN+rVV10": [0.75, 1.08, 1.7, 3.7, 5.2], "optB88-vdW": [0.61, 0.95, 3.1, 4.8, 6.1], "RPBE": [0.62, 0.96, 2.9, 4.7, 6.0], "bonds_at_the_saddle": "C–H 1.65 Å", "log10_prefactor": 13.2}, {"step": "C2H4* → C2H4(g)", "times": "3", "rev-vdW-DF2": [1.88, 1.88, -3.1, 0.4, 2.8], "r²SCAN+rVV10": [2.23, 2.23, -6.9, -2.7, 0.2], "optB88-vdW": [1.7, 1.7, -1.3, 1.9, 4.1], "RPBE": [1.05, 1.05, 5.6, 7.6, 9.0], "log10_prefactor": 16.9}]}]}, "competing_reactions": {"fastest_steps_of_each_reactant_and_ligand": {"W(C6H6)2*": [{"step": "W(C6H6)2* → W(cyclo[CCHCHCHCHCH])(C6H6)* + H*", "values": "as above"}, {"step": "W(C6H6)2* → W(C6H6)* + C6H6*", "note": "Its top isn't a converged saddle, but is held where a learned potential's was.", "rev-vdW-DF2": [-4.34, 2.4, 4.0, 5.1], "r²SCAN+rVV10": [-4.84, 0.85, 3.0, 4.5, 5.5], "optB88-vdW": [-4.17, 0.89, 2.6, 4.1, 5.2], "RPBE": [-3.4, 0.77, 3.9, 5.2, 6.2], "log10_prefactor": 12.0}, {"step": "W(C6H6)2* → W(C6H6)2(g)", "rev-vdW-DF2": [1.89, 1.89, -4.3, -0.8, 1.7], "r²SCAN+rVV10": [2.2, 2.2, -7.7, -3.6, -0.7], "optB88-vdW": [1.69, 1.69, -2.2, 1.0, 3.2], "RPBE": [0.03, 0.03, 13.0, 13.1, 13.1], "log10_prefactor": 15.8}], "CH3CH2I*": [{"step": "CH3CH2I* → CH2CH2I* + H*", "note": "In DFT further bonds parted beyond its top.", "rev-vdW-DF2": [-0.56, 0.09, 12.1, 12.1, 12.1], "r²SCAN+rVV10": [-0.78, 0.05, 12.5, 12.4, 12.4], "optB88-vdW": [-0.41, 0.13, 11.7, 11.7, 11.8], "RPBE": [-0.17, 0.27, 10.1, 10.5, 10.7], "bonds_at_the_saddle": "C–H 1.21 Å", "log10_prefactor": 12.9}, {"step": "CH3CH2I* → C2H2* + 3 H* + I*", "note": "Its top isn't a converged saddle, but is held where a learned potential's was. In DFT further bonds parted beyond its top. No minimum was found for CH3CHI*, whose pieces stand for it.", "rev-vdW-DF2": [-4.6, 0.11, 10.9, 11.0, 11.2], "r²SCAN+rVV10": [-5.37, 0.11, 10.9, 11.0, 11.2], "optB88-vdW": [-4.3, 0.12, 10.7, 10.9, 11.0], "RPBE": [-4.12, 0.18, 10.1, 10.4, 10.6], "log10_prefactor": 12.0}, {"step": "CH3CH2I* → CH3CH2I(g)", "rev-vdW-DF2": [1.35, 1.35, 2.3, 4.6, 6.3], "r²SCAN+rVV10": [1.56, 1.56, 0.1, 2.8, 4.7], "optB88-vdW": [1.32, 1.32, 2.6, 4.9, 6.5], "RPBE": [0.52, 0.52, 11.2, 12.0, 12.5], "log10_prefactor": 16.5}], "H2*": [{"step": "H2* → 2 H*", "values": "as above"}, {"step": "H2* → H2(g)", "values": "as above"}], "C6H6*": [{"step": "C6H6* → cyclo[CCHCHCHCHCH]* + H*", "rev-vdW-DF2": [-0.04, 0.84, 5.8, 7.1, 8.1], "r²SCAN+rVV10": [-0.09, 5.1, 6.5, 7.6], "optB88-vdW": [-0.04, 0.87, 5.5, 6.9, 7.9], "RPBE": [-0.03, 0.89, 5.3, 6.7, 7.7], "bonds_at_the_saddle": "C–H 1.68 Å", "log10_prefactor": 14.5}, {"step": "C6H6* → CHCHCHCHCHCH*", "rev-vdW-DF2": [-0.45, 0.97, 3.1, 4.8, 6.0], "r²SCAN+rVV10": [-0.64, 0.99, 2.8, 4.6, 5.8], "optB88-vdW": [-0.32, 1.0, 2.7, 4.5, 5.7], "RPBE": [-0.34, 1.0, 2.7, 4.4, 5.7], "bonds_at_the_saddle": "C–C 1.96 Å", "log10_prefactor": 13.3}, {"step": "C6H6* → C6H6(g)", "values": "as above"}]}, "the_precursor_alone": {"about": "One dose and purge of the precursor on the clean face at 400 °C, in rev-vdW-DF2's simulation.", "gases_given_off_less_taken_up_per_nm2": {"H2(g)": 7.0, "W(C6H6)2(g)": -1.5, "C6H6(g)": 0.73}, "left_on_each_nm2": {"C2*": 7.0}, "one_of_its_routes": "W(C6H6)2(g) → W(s) + C6H6(g) + 3 H2(g) + 3 C2*", "steps": [{"step": "W(C6H6)2(g) → W(C6H6)2*", "values": "as above"}, {"step": "W(C6H6)2* → W(cyclo[CCHCHCHCHCH])(C6H6)* + H*", "values": "as above"}, {"step": "W(cyclo[CCHCHCHCHCH])(C6H6)* → W(C6H6)* + cyclo[CCHCHCHCHCH]*", "values": "as above"}, {"step": "W(C6H6)* → W* + C6H6*", "values": "as above"}, {"step": "C6H6* → C6H6(g)", "values": "as above"}, {"step": "cyclo[CCHCHCHCHCH]* → CHCHCHCHCCH*", "values": "as above"}, {"step": "CHCHCHCHCCH* → CHCCHCHCCH* + H*", "values": "as above"}, {"step": "CHCCHCHCCH* → CHCCHCHC* + CH*", "values": "as above"}, {"step": "CHCCHCHC* → CCHCHC* + CH*", "values": "as above"}, {"step": "CCHCHC* → CCHCC* + H*", "values": "as above"}, {"step": "CCHCC* → CHC* + C2*", "values": "as above"}, {"step": "CHC* → C2* + H*", "values": "as above"}, {"step": "CH* → C* + H*", "times": "2", "values": "as above"}, {"step": "2 C* → C2*", "values": "as above"}, {"step": "2 H* → H2*", "times": "3", "values": "as above"}, {"step": "H2* → H2(g)", "times": "3", "values": "as above"}, {"step": "W* → W(s)", "values": "as above"}]}, "by_thermodynamics": {"about": "Each reactant's most favourable overall reaction by itself or with the film, whatever its rate, among the calculated solids and this network's gases, by rev-vdW-DF2's free energy at 300 °C.", "W(C6H6)2": {"reaction": "11 W(s) + W(C6H6)2(g) → 12 WC(s) + 6 H2(g)", "electronic energy, and free energy at 200, 300 and 400 °C with each gas at 1 bar, in eV": {"rev-vdW-DF2": [-8.59, -12.39, -12.88, -13.36], "r²SCAN+rVV10": [-8.09, -11.89, -12.38, -12.86], "optB88-vdW": [-8.11, -11.91, -12.4, -12.88], "RPBE": [-4.4, -8.21, -8.69, -9.18]}, "agreement": "The functionals agree on the sign at 300 °C, where they differ by up to 4.19 eV, or 36% of its mean size."}, "CH3CH2I": {"reaction": "5/2 W(s) + CH3CH2I(g) → 1/2 WI2(s) + 2 WC(s) + 5/2 H2(g)", "electronic energy, and free energy at 200, 300 and 400 °C with each gas at 1 bar, in eV": {"rev-vdW-DF2": [-0.76, -1.79, -1.91, -2.02], "r²SCAN+rVV10": [-0.57, -1.6, -1.71, -1.83], "optB88-vdW": [-0.78, -1.81, -1.93, -2.04], "RPBE": [0.36, -0.67, -0.79, -0.9]}, "agreement": "The functionals agree on the sign at 300 °C, where they differ by up to 1.14 eV, or 72% of its mean size."}, "H2": "none"}, "decomposition_in_the_gas": {"method": "Single points in Gaussian bases in our DFT code, on PBE0-D3(BJ) structures, for the single steps that a search with the learned potential OrbMol-v2 found likeliest. Saddles have transition-state theory's rates, and bonds that break without one a ceiling, from rejoining at every collision. The rates are for 10 Pa of the vapour in 100 Pa of N2, and are forward ones alone, so less is lost where the products rejoin. Surfaces, chains and routes of several steps aren't counted, and can be far faster. Against 5 measured rates of silanes' and aluminium alkyls' eliminations at high pressure, the rates were off by a mean factor of 18.1 in ωB97M-V, 19.8 in PBE0-D3(BJ) and 86.0 in r²SCAN-D4. As free-energy barriers, in ωB97M-V, 8 differences between them of over 0.2 eV (0.68 on average) were 29% off, and 100% had the right sign. So ωB97M-V missed our pass mark (tenfold, with differences under 50% off and 85% right in sign). No transition metal's rate was checked, nor the slowing at low pressure. These rates aren't in the simulation.", "W(C6H6)2": {"fastest_at_400_°C": "W(C6H6)2 → W(C6H6) + C6H6", "log10 of a ceiling on the calculated channels' forward rate per second at 200, 300 and 400 °C": {"ωB97M-V": [-22.9, -15.5, -10.2], "PBE0-D3(BJ)": [-22.8, -15.4, -10.2], "r²SCAN-D4": [-22.5, -15.1, -10.0], "ωB97M(2)": [-27.0, -18.9, -13.1]}}, "CH3CH2I": {"fastest_at_400_°C": "CH3CH2I → C2H5 + I", "log10 of a ceiling on the calculated channels' forward rate per second at 200, 300 and 400 °C": {"ωB97M-V": [-9.1, -5.1, -2.4], "PBE0-D3(BJ)": [-9.4, -5.3, -2.5], "r²SCAN-D4": [-8.0, -4.2, -1.5], "ωB97M(2)": [-10.2, -6.0, -3.1], "CCSD(T)": [-10.0, -5.8, -3.0]}}, "H2": {"fastest_at_400_°C": "H2 → 2 H", "log10 of a ceiling on the calculated channels' forward rate per second at 200, 300 and 400 °C": {"ωB97M-V": [-39.8, -31.6, -25.8], "PBE0-D3(BJ)": [-38.0, -30.1, -24.5], "r²SCAN-D4": [-39.4, -31.3, -25.6], "ωB97M(2)": [-39.8, -31.6, -25.8], "CCSD(T)": [-40.2, -31.9, -26.1]}}}}, "simulated_growth": {"about": "Simulated every 25 °C. Growth is the metal's atoms a nm² in the last cycle, and counts from 0.15. It's unlimited, as in chemical vapour deposition, if it's over 30 or if a dose of the precursor by itself still deposits over a quarter as much after 200 to 1,900 s of it, on the shared steps, which lack any traps or routes that this cycle's add. That deposit may then still be changing, by tenfold or more. What one reactant deposits otherwise is named at about that share, and etching is a net loss of the metal. Such rates assume an endless supply of gas. Self-limited growth needn't be saturated, since the cycle may clear the residues that stop a reactant by itself. A window is where growth is self-limited, the metal's share of the deposit is within 9 at.% of the film's, the precursor doesn't go on depositing with its residues, and no foreign solid is named. One is named only if it's favoured at the end of every dose (in unlimited growth, of the precursor's), among the elements and the incomplete set of compounds, nearly all binary, that were calculated. The face also has to hold over one atom a nm² of each of its foreign elements, even if only in whole ligands, so a solid may be favoured within a window too. Of several, the one that gains most for each of its atoms is named, though another may be more stable. All four functionals put every checked deposition from a halide, a carbonyl or RuO4 too far uphill, by about half of its enthalpy's mean size, so a lack of growth, or etching, may be false even where they agree.", "doubt": "The precursor's carbon has no sink in the model's main runs, so any that stays shuts the face, and limits the growth by assumption. A lack of deposition by the precursor alone, or a window's upper end, is therefore no sign that it's stable. In the other limit, if its carbon can also become graphite with no barrier, which may be too easy, the precursor alone first goes on depositing at 200 °C in rev-vdW-DF2. Only bare C atoms and chains become graphite, so any other fragments can jam the face, and delay that by over 100 K. ", "rev-vdW-DF2": {"outcomes": {"50 to 650 °C": "no growth of W, with solid WC favoured"}, "°C": [100, 150, 200, 250, 300, 350, 400], "W in a cycle": [0, 0, 0, 0, 0, 0, 0], "W from the precursor alone, with no sink for its carbon": [0, 0, 0, 0, 0, 0, 0], "W from the precursor alone, if its residues can form solids, and its carbon graphite, with no barrier": [0, 0, 3.9, 260, 720, 500, 290], "C left in broken ligands by its first dose": [8.3, 8.3, 8.3, 15, 14, 14, 14], "at_400_°C_where_the_cycles_give_no_growth": {"left_on_each_nm2": {"C2*": 7.0, "I*": 0.55}}}, "r²SCAN+rVV10": {"outcomes": {"50 to 650 °C": "no growth of W, with solid WC favoured"}, "°C": [100, 150, 200, 250, 300, 350, 400], "W in a cycle": [0, 0, 0, 0, 0, 0, 0], "W from the precursor alone, with no sink for its carbon": [0, 0, 0, 0.021, 0, 0, 0], "W from the precursor alone, if its residues can form solids, and its carbon graphite, with no barrier": [0, 0, 0.024, 1.6, 90, 140, 100], "C left in broken ligands by its first dose": [8.3, 8.3, 8.3, 12, 13, 14, 14], "at_400_°C_where_the_cycles_give_no_growth": {"left_on_each_nm2": {"C2*": 7.0, "I*": 0.49}}}, "optB88-vdW": {"outcomes": {"50 to 400 °C": "no growth of W, with solid WC favoured", "425 to 450 °C": "no growth of W, with solid C favoured", "475 to 650 °C": "no growth of W, with solid WC favoured"}, "°C": [100, 150, 200, 250, 300, 350, 400], "W in a cycle": [0, 0, 0, 0, 0, 0, 0], "W from the precursor alone, with no sink for its carbon": [0, 0, 0, 0, 0, 0, 0], "W from the precursor alone, if its residues can form solids, and its carbon graphite, with no barrier": [0, 1.4, 15, 140, 180, 120, 79], "C left in broken ligands by its first dose": [8.3, 14, 14, 14, 13, 13, 13], "at_400_°C_where_the_cycles_give_no_growth": {"left_on_each_nm2": {"C2*": 7.0, "I*": 0.74}}}, "RPBE": {"outcomes": {"50 to 650 °C": "no growth of W, with solid WC favoured"}, "°C": [100, 150, 200, 250, 300, 350, 400], "W in a cycle": [0, 0, 0, 0, 0, 0, 0], "W from the precursor alone, with no sink for its carbon": [0, 0, 0, 0, 0, 0, 0.0057], "W from the precursor alone, if its residues can form solids, and its carbon graphite, with no barrier": [0, 0, 0, 0, 0, 0, 0.0057], "C left in broken ligands by its first dose": [0, 0, 0, 0.0078, 0.019, 0.04, 0.078], "at_400_°C_where_the_cycles_give_no_growth": {"left_on_each_nm2": {"C2*": 6.2, "I*": 3.5, "C*": 0.061}, "most_limiting_step": "C2H2* → C2H2(g), in the dose and purge of H2. Its barrier on the bare face is 3.84 eV. Made ten times faster both ways, it raises the growth a few cycles later from 5.8e-06 to 2.9e-05, the most of 2 tried that pile up no residue. Over the last 20 of 200 more cycles the mean growth is 0.00021 with that haste, and 3.1e-06 without."}}, "rev-vdW-DF2, if every adsorbate crowds every other": {"50 to 650 °C": "no growth of W, with solid WC favoured"}, "rev-vdW-DF2, if a metal atom can join or leave the film with one halogen, as at a kink": {"50 to 650 °C": "no growth of W, with solid WC favoured"}}, "one_simulated_cycle": {"about": "Cycle 100 of rev-vdW-DF2's simulation at 400 °C, on each nm². Only the largest amounts are given.", "doses": [{"dose": "W(C6H6)2", "gases_given_off_less_taken_up": {}, "left_after_its_purge": {"C2*": 7.0, "I*": 0.55}}, {"dose": "CH3CH2I", "gases_given_off_less_taken_up": {"H2(g)": 0.013, "CH3CH2I(g)": -0.0054}, "left_after_its_purge": {"C2*": 7.0, "I*": 0.55}}, {"dose": "H2", "gases_given_off_less_taken_up": {"H2(g)": -0.011, "C2H4(g)": 0.0053}, "left_after_its_purge": {"C2*": 7.0, "I*": 0.55}}], "atoms_still_piling_up_in_each_cycle": {"I": 0.0054}}, "simulated_window_up_to_400_°C": {"rev-vdW-DF2": "none", "r²SCAN+rVV10": "none", "optB88-vdW": "none", "RPBE": "none", "agreement": "No functional has one.", "rev-vdW-DF2, if every adsorbate crowds every other": "none", "rev-vdW-DF2, if a metal atom can join or leave the film with one halogen, as at a kink": "none"}}